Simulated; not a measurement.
{"formula": "Sc8CuGa2", "space_group": "C2/m", "property": "electric field gradients and quadrupole couplings", "method": {"name": "r²SCAN", "program": "dft", "known_error": "In our tests on 74 crystals, none a known magnet or with a U, 83 quadrupole couplings lay typically 10% from the measured ones, but small ones can be far off, and in four salts with nearly degenerate d orbitals Fe's Mössbauer splittings were mostly 1.6 to 3 times too large."}, "notes": ["The gradients are for atoms at rest. Vzz is the tensor's principal value of largest size. A coupling is the size of eQVzz/h, for the isotope's tabulated quadrupole moment Q (Stone, IAEA, INDC(NDS)-0833, 2021). A site's number counts its element's sites in the structure's order.", "The gradients are those of the magnetic state, whose order, uneven filling of the orbitals or slight distortion can give a site a gradient or an asymmetry that the structure's symmetry forbids. Where it makes a site's atoms differ, the largest is given. An NQR line leaves out the hyperfine field of that order, which would split it."], "caution": "Some of these results are doubtful; see the notes after them.", "structure": {"cell": {"a": 16.936, "b": 4.611, "c": 6.195, "beta": 104.79}, "sites": [["Sc", "4i", 0.0918, 0, 0.4598], ["Sc", "4i", 0.1553, 0, 0.9728], ["Sc", "4i", 0.2921, 0, 0.6923], ["Sc", "4i", 0.4779, 0, 0.2212], ["Cu", "2a", 0, 0, 0], ["Ga", "4i", 0.3152, 0, 0.2624]], "relaxed_in": "r²SCAN", "starting_structure": "a calculated one from the Alexandria database"}, "values": {"sites": {"Sc1": {"Vzz_1e21_V_per_m2": 1.88, "asymmetry": 0.45, "isotope": "45Sc", "quadrupole_coupling_size_MHz": 10.0, "highest_NQR_line_MHz": 2.1}, "Sc2": {"Vzz_1e21_V_per_m2": -1.94, "asymmetry": 0.13, "isotope": "45Sc", "quadrupole_coupling_size_MHz": 10.3, "highest_NQR_line_MHz": 2.2}, "Sc3": {"Vzz_1e21_V_per_m2": -1.54, "asymmetry": 0.74, "isotope": "45Sc", "quadrupole_coupling_size_MHz": 8.2, "highest_NQR_line_MHz": 1.65}, "Sc4": {"Vzz_1e21_V_per_m2": 1.52, "asymmetry": 0.03, "isotope": "45Sc", "quadrupole_coupling_size_MHz": 8.11, "highest_NQR_line_MHz": 1.74}, "Cu": {"Vzz_1e21_V_per_m2": -1.5, "asymmetry": 0.45, "Vzz_axis": "at 90° to its shortest bond (to Sc)", "isotope": "63Cu", "quadrupole_coupling_size_MHz": 8.01, "highest_NQR_line_MHz": 4.13}, "Ga": {"Vzz_1e21_V_per_m2": 3.54, "asymmetry": 0.84, "isotope": "69Ga", "quadrupole_coupling_size_MHz": 14.6, "highest_NQR_line_MHz": 8.13}}}, "ground_state": {"method": "r²SCAN", "program": "dft", "energy_above_hull_meV_per_atom": 68, "magnetic_order": "antiferromagnetic", "kind_of_order_is_decided_in_this_method": false}, "notes_on_the_results": {"notes": ["By Löwdin's projections, Cu's d orbitals hold 9.68 electrons, and dxy + dx²−y² − (dxz + dyz)/2 − dz² is −0.02, with z along the axis of Vzz. These counts move charge from anions to cations, so they compare only between sites with like neighbours, and to about 0.03 electron. A positive imbalance makes Vzz more positive, but uneven p orbitals, which aren't counted, often outweigh it.", "At Sc1, Sc2, Sc3, Sc4 and Ga, a coarser mesh of k-points may change the gradient by up to a quarter, or by 0.04 × 10²¹ V/m² where it is small.", "Where the asymmetry is near 1, Vzz's sign and axis say little.", "The remaining notes are on the crystal's structure and ground state.", "The magnetic order is undecided, since the lowest states are too close to rank with confidence. DFT often gives a metal weak moments that the real one lacks, so this one's may not be real."]}, "run_times": {"this_property": ["r²SCAN single point with electric field gradients, 2 runs (22 atoms, spin-polarised): 3.4 min (192 k-points) and 6.0 min (432 k-points) on 16 vCPUs (AMD EPYC).", "r²SCAN single point (22 atoms, 196 k-points, spin-polarised): 4.1 min on 16 vCPUs (AMD EPYC).", "Together these used 3.6 vCPU-hours."]}}